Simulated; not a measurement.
{"material": "amorphous Cu₆₉Hf₃₁", "family": "amorphous metals", "design": {"base": "Cu", "second": "Hf", "second_percent": 31, "third": null, "third_percent": 0, "fourth": null, "fourth_percent": 0}, "nominal_atomic_percent": {"Cu": 69.0, "Hf": 31.0}, "method": "One cell of this glass, which learned potentials quenched from the melt and DFT then relaxed. One cell's values scatter about the glass's. So fast a quench leaves more disorder than a real glass has, and the composition may really crystallise or unmix. VASP then calculated the cells in r²SCAN at one k-point, without spin. A cell counts as relaxed if no force is over 0.15 eV/Å. For the moduli, our DFT code relaxed the atoms of this cell further, to a tolerance of 0.01 eV/Å, in r²SCAN at one k-point, at VASP's volume and with spin treated as in VASP. Atoms moved by up to 0.18 Å, so the moduli are of a slightly different structure from the other values'. Our DFT code then relaxed the atoms again under each of six strains, at ±1%. A cell gives no moduli if an atom then moves by over 0.15 Å. One k-point is coarse for a metal, so a finer mesh could move the moduli either way. The moduli are Voigt's averages, an upper bound. Neighbours are counted within the mean of their solid-angle shells, and their means are over the atoms. The mean bond length averages each kind of bond's median. The formation energy is from the elements' crystals and molecules, whose runs had their own cutoff and k-meshes, with no correction.", "check_against_measurements": {"summary": "Against measurements on amorphous metals, this method's mean error, and its root-mean-square error in a change, were: density 3% high and 9% (31 cases); Young's modulus 9% low and 17% (58 cases, and 2 with no value). Over amorphous materials of all sorts, they were 1% high and 2% for 50 bond lengths, and 1% high and 13% for 53 coordination numbers. No formation energy or thermal conductivity was compared. Magnetisations were compared almost only for alloys rich in Fe, Co and Ni. The spins start parallel, so a dilute alloy can keep a moment here and really be no ferromagnet, as Co₄₅Y₅₅ did, with 0.12 T. Moduli for which DFT relaxed the atoms under strain, as here, weren't compared with measurements. In those that were, a learned potential proposed how the atoms shift, which relaxes them less fully, and so gives stiffer values. So this record's method is probably further below measured moduli, on average, than that comparison shows.", "properties": {"density": {"bar": "missed, with an error in a change of 9%, against a bar of 5.5% and 80% for predicting no change", "least_change_taken_as_resolved": "10%"}, "Young's modulus": {"bar": "unchecked", "least_change_taken_as_resolved": "22%"}}}, "known_limit": "The mean bond length averages each kind of bond's median length, by their numbers. So it isn't a true mean, and can't show a tail of long bonds.", "atoms_in_the_cell": {"Cu": 68, "Hf": 31}, "density_g_per_cm3": 11.177, "youngs_modulus_gpa": 92.118, "mean_coordination": 11.96, "mean_bond_length_angstrom": 2.729, "formation_energy_ev_per_atom": -0.07, "bulk_modulus_gpa": 144.353, "shear_modulus_gpa": 33.049, "failures": [], "structure_from_the_learned_potential": {"cubic_cell_side_angstrom": 11.372, "positions_angstrom": {"Cu": [[10.429, 10.37, 6.904], [11.32, 10.42, 11.214], [1.437, 0.981, 0.008], [11.232, 2.819, 0.364], [2.667, 7.74, 9.358], [8.734, 7.001, 9.629], [2.143, 10.408, 1.312], [0.594, 2.969, 3.748], [5.345, 6.185, 4.943], [10.146, 6.942, 2.712], [10.047, 7.853, 7.261], [1.209, 8.436, 11.215], [9.695, 5.423, 7.996], [3.808, 1.088, 0.412], [0.714, 9.458, 8.679], [2.309, 2.236, 1.986], [3.539, 8.932, 2.635], [1.633, 9.808, 3.656], [0.41, 5.454, 3.892], [8.968, 1.888, 1.449], [10.089, 3.781, 5.306], [10.825, 5.567, 0.394], [3.526, 9.093, 7.47], [4.049, 9.918, 4.992], [6.984, 10.743, 9.641], [2.338, 5.403, 8.552], [8.443, 8.633, 2.107], [2.507, 2.565, 5.711], [5.142, 3.246, 10.885], [8.63, 0.375, 5.498], [4.854, 9.058, 9.591], [10.881, 10.772, 4.48], [0.317, 4.333, 9.626], [9.743, 1.84, 3.904], [10.093, 8.126, 0.248], [10.845, 9.36, 2.31], [5.837, 8.524, 6.013], [4.862, 2.674, 2.045], [6.533, 1.609, 6.259], [1.841, 5.885, 11.07], [6.753, 10.543, 2.26], [4.881, 0.826, 9.671], [7.227, 3.631, 0.772], [8.82, 10.486, 0.614], [3.428, 4.781, 6.333], [5.714, 5.902, 0.508], [4.22, 0.927, 5.564], [7.703, 4.39, 4.765], [5.928, 4.648, 6.635], [9.723, 6.116, 5.225], [2.899, 0.802, 7.929], [7.933, 9.805, 7.089], [8.922, 11.14, 2.97], [6.883, 2.282, 9.357], [1.488, 7.651, 7.199], [1.134, 4.408, 1.686], [4.796, 10.18, 0.611], [7.911, 6.578, 3.675], [10.603, 3.156, 7.876], [1.777, 3.036, 7.942], [5.097, 3.173, 4.891], [4.121, 5.432, 10.11], [9.58, 0.914, 10.668], [1.881, 0.832, 4.093], [3.606, 4.727, 1.144], [4.051, 6.523, 2.74], [6.395, 10.775, 4.798], [6.841, 8.311, 8.553]], "Hf": [[8.724, 0.859, 8.1], [4.574, 2.86, 7.935], [4.635, 6.737, 7.776], [9.639, 4.19, 2.646], [7.107, 1.817, 3.573], [4.275, 0.22, 2.897], [2.756, 10.471, 10.037], [8.139, 3.48, 7.134], [6.112, 4.808, 2.796], [8.619, 9.091, 4.708], [6.602, 1.026, 0.409], [11.33, 0.688, 2.094], [5.933, 8.276, 3.238], [9.464, 9.606, 9.408], [2.931, 4.306, 3.736], [2.488, 3.235, 10.58], [0.049, 8.049, 4.935], [11.336, 1.56, 6.007], [7.662, 6.695, 6.66], [0.713, 5.102, 6.498], [3.006, 7.441, 5.009], [1.702, 10.446, 6.284], [6.707, 5.181, 9.486], [5.451, 10.842, 7.424], [3.829, 7.641, 0.342], [0.037, 6.924, 9.403], [0.336, 0.934, 9.022], [8.298, 6.188, 0.81], [1.341, 7.208, 2.161], [9.194, 3.617, 10.29], [6.87, 8.579, 11.262]]}}, "structure_relaxed_by_dft": {"cubic_cell_side_angstrom": 11.355, "positions_angstrom": {"Cu": [[10.342, 10.372, 6.931], [11.295, 10.38, 11.216], [1.472, 0.95, 11.347], [11.237, 2.749, 0.305], [2.686, 7.707, 9.27], [8.809, 6.92, 9.739], [2.143, 10.364, 1.284], [0.629, 2.967, 3.779], [5.358, 6.37, 4.935], [10.151, 6.895, 2.697], [10.006, 7.85, 7.236], [1.251, 8.441, 11.151], [9.698, 5.406, 7.985], [3.847, 1.064, 0.433], [0.67, 9.484, 8.696], [2.305, 2.229, 1.968], [3.513, 8.928, 2.619], [1.625, 9.823, 3.656], [0.416, 5.437, 3.844], [8.971, 1.837, 1.467], [10.16, 3.787, 5.296], [10.771, 5.555, 0.322], [3.593, 9.066, 7.449], [4.055, 9.884, 5.022], [6.879, 10.616, 9.668], [2.375, 5.352, 8.493], [8.42, 8.585, 2.199], [2.428, 2.641, 5.7], [5.153, 3.298, 10.94], [8.576, 0.465, 5.593], [4.895, 8.979, 9.575], [10.863, 10.785, 4.505], [0.306, 4.336, 9.602], [9.734, 1.843, 3.928], [10.132, 8.075, 0.307], [10.809, 9.336, 2.359], [5.931, 8.565, 6.03], [4.829, 2.701, 2.047], [6.411, 1.701, 6.205], [1.837, 5.879, 11.021], [6.783, 10.604, 2.245], [4.851, 0.925, 9.616], [7.217, 3.579, 0.939], [8.814, 10.401, 0.663], [3.438, 4.848, 6.194], [5.71, 5.798, 0.518], [4.022, 0.878, 5.638], [7.87, 4.353, 4.645], [5.924, 4.494, 6.273], [9.743, 6.109, 5.225], [2.862, 0.856, 7.944], [7.869, 9.842, 7.207], [8.925, 11.105, 3.032], [6.793, 2.435, 9.285], [1.453, 7.698, 7.125], [1.111, 4.363, 1.622], [4.836, 10.125, 0.628], [7.908, 6.64, 3.72], [10.556, 3.131, 7.898], [1.699, 3.024, 7.949], [4.908, 2.946, 4.699], [4.136, 5.396, 10.04], [9.582, 0.87, 10.716], [1.882, 0.832, 4.127], [3.57, 4.762, 1.123], [4.085, 6.559, 2.722], [6.373, 10.827, 4.805], [6.904, 8.146, 8.574]], "Hf": [[8.643, 0.893, 8.246], [4.511, 3.018, 7.898], [4.678, 6.672, 7.687], [9.664, 4.147, 2.567], [7.122, 1.83, 3.493], [4.315, 0.208, 2.917], [2.805, 10.427, 10.018], [8.148, 3.457, 7.041], [6.063, 4.817, 2.91], [8.592, 9.168, 4.841], [6.635, 1.036, 0.31], [11.341, 0.684, 2.121], [5.929, 8.389, 3.247], [9.397, 9.542, 9.447], [2.905, 4.347, 3.679], [2.511, 3.208, 10.54], [0.028, 8.054, 4.842], [11.277, 1.546, 6.051], [7.638, 6.575, 6.628], [0.747, 5.137, 6.456], [2.942, 7.439, 4.949], [1.689, 10.388, 6.317], [6.735, 5.231, 9.434], [5.445, 10.901, 7.41], [3.835, 7.604, 0.303], [0.084, 6.94, 9.344], [0.301, 0.913, 9.065], [8.268, 6.16, 0.878], [1.364, 7.15, 2.113], [9.167, 3.595, 10.337], [6.873, 8.482, 11.281]]}}, "run_times": ["tight r²SCAN relaxation in our DFT code, 6 runs (99 to 101 atoms): 44 to 73 s each on 16 vCPUs (AMD EPYC, Intel Xeon).", "r²SCAN relaxations in our DFT code at a strain of each sign, 26 runs (99 to 101 atoms): 65 to 309 s each on 16 vCPUs (AMD EPYC, Intel Xeon)."]}